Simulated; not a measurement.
{"formula": "AgAsSe2", "space_group": "R-3m", "property": "relaxed structure and ground state", "method": {"name": "OFR2", "program": "VASP 6.6.1", "in_general": "The crystal is relaxed with density functional theory in VASP, a plane-wave PAW code, using OFR2, a meta-GGA functional that takes the density's Laplacian in place of the orbitals' kinetic energy, with spin. DFT starts from a learned potential's guess (PET-MAD or PET-OMat) where that lies near the starting structure, and from the starting structure too where the guess goes far. A few collinear magnetic orders are tried wherever a moment survives, and the relaxation keeps the starting symmetry unless such an order lowers it. All this is at 0 K, for perfectly ordered crystals, without zero-point energy, spin–orbit coupling, a Hubbard U or long-range dispersion forces. VASP gives the energies, forces and stresses, and our own optimiser moves the atoms and the cell, with the stress corrected for the finite cutoff. In our tests 14 of 17 magnets with up to four atoms gave a result, for 4 to 38 core-hours each, and most larger ones hadn't after three hours on 16 CPUs. Its stress missed its energy's slope by enough to move the volumes of elemental H, Mn and Fe by 4 to 5%, and its forces on Zr were noisy by up to 0.08 eV/Å. Two elements that it doesn't take here converged in it to energies that seem too low by over 0.1 eV per atom, and a compound could do the same.", "caveats": ["In our tests this functional took one or more elements, which it isn't run on, to energies that seem too low by over 0.1 eV per atom. A compound could do the same."]}, "values": {"volume_Å3_per_atom": 20.79, "density_g_per_cm3": 6.8, "formation_energy_eV_per_atom": -0.094, "band_gap_eV": 0.0, "magnetic_order": "none"}, "structure": {"cell": {"a": 3.868, "c": 19.255}, "sites": [["Ag", "3a", 0, 0, 0], ["As", "3b", 0, 0, 0.5], ["Se", "6c", 0, 0, 0.2468]], "relaxed_in": "OFR2", "starting_structure": "a measured one from the Crystallography Open Database", "before_relaxation": {"space_group": "R-3m", "cell": {"a": 3.915, "c": 20.376}, "sites": [["Ag", "3a", 0, 0, 0], ["As", "3b", 0, 0, 0.5], ["Se", "6c", 0, 0, 0.24]]}}, "measured": ["Measured at an unlisted temperature: a = 3.915 Å and c = 20.376 Å (Izvestiya Vysshikh Uchebnykh Zavedenii, Khimiya i Khimicheskaya Tekhnologiya 28, 7, 1985; COD 1509200). The relaxed volume is 7.8% smaller. In the measured cell, the relaxed fractional coordinates put every atom within 0.14 Å of its measured place. One Ag atom's 6 nearest Se in the measured crystal lie at a mean of 2.95 Å, and in the relaxed one the same atoms lie at a mean of 2.79 Å. Either the calculation or the measurement may be at fault, since published coordinates are often much less sure than the cell."], "notes_on_the_results": {"notes": ["Relaxed AgAsSe₂: space group R-3m, 4 atoms in the primitive cell, 20.79 Å³ per atom, 6.80 g/cm³", "Neighbours: Ag has 6 Se at 2.79 Å [AgSe₆ octahedron]. As has 6 Se at 2.71 Å [AsSe₆ octahedron]. Se has 3 As at 2.71 Å and 3 Ag at 2.79 Å. The shortest Ag–Ag distance is 3.87 Å.", "Formation energy: −0.094 eV per atom, from fcc Ag (space group Fm-3m), grey As (space group R-3m) and trigonal Se (space group P3_121).", "Magnetism: no moments. No lower state came from starting with parallel spins.", "Band gap (OFR2): none, as the valence and conduction bands overlap, by at least 0.12 eV. The density of states at the Fermi level, averaged over about 0.1 eV, is 0.10 per eV per atom."]}, "run_times": {"this_calculation": ["VASP, OFR2 single point, 3 runs (4 atoms, light settings): from 31 s (64 k-points, spin-polarised) to 70 s (256 k-points, spin-polarised) on 4 vCPUs, summing to 2.4 min.", "The learned potential PET-OMat, finite-difference Hessian to precondition DFT's relaxation, 3 runs (4 atoms): 9 to 12 s each on 4 vCPUs (AMD EPYC), summing to 31 s.", "VASP, OFR2 relaxation (4 atoms, 108 k-points, 4 steps): 83 s on 4 vCPUs (Intel Xeon).", "VASP, OFR2 relaxation, 2 runs (4 atoms, 3 steps): 93 s (256 k-points) and 4.0 min (1,372 k-points) on 16 vCPUs (AMD EPYC).", "VASP, OFR2 single point with band energies (4 atoms, 500 k-points, bands at 749 k-points): 3.5 min on 16 vCPUs (AMD EPYC).", "Together these used 2.7 vCPU-hours."]}}